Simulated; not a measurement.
{"formula": "Pt2ZnGa", "space_group": "P4/mmm", "property": "relaxed structure and formation energy", "method": {"name": "r²SCAN", "program": "our DFT code", "known_error": "On alloys and other crystals with few anions or none in our tests, it missed measured formation enthalpies by 0.05 eV per atom and volumes by 1.5% on average. Its competing phases and elements may have used any of our builds. Put on one zero, their energies agreed within 0.13 meV per atom in nine of ten, but about one magnetic run in fifty ended in another state."}, "notes": ["A learned potential took the relaxation's first steps, and DFT finished it. No distortion of lower symmetry was looked for, except any that an order of spins or orbitals brings, so the crystal may be unstable against one.", "The values with spin–orbit coupling rest on a further run, with no atom moved. All the others leave it out. In our tests on six compounds, our DFT code and VASP differed by 0.01 eV per atom on average in the coupling's effect on the formation energy.", "The hull is built from a list of measured and predicted phases of these elements, in the same method. Most of those were relaxed by a learned potential and then loosely by DFT, which in a few left the potential's cell as it was.", "In our tests the cohesive energies of 22 transition metals missed by 0.4 eV per atom on average, and a compound carries its elements' errors in proportion.", "The states at the Fermi level are averaged over about 0.1 eV.", "The formation energy is relative to fcc Pt, hcp Zn and α-Ga."], "values": {"formation_energy_eV_per_atom": -0.612, "energy_above_hull_meV_per_atom": 58, "cohesive_energy_eV_per_atom": 4.53, "band_gap_eV": 0.0, "states_at_fermi_level_per_eV_per_atom": 0.21, "unenhanced_sommerfeld_coefficient_mJ_per_K2_per_mol_of_atoms": 0.49, "density_g_per_cm3": 15.13, "volume_Å3_per_atom": 14.41, "magnetic_order": "none", "formation_energy_with_spin_orbit_eV_per_atom": -0.579, "band_gap_with_spin_orbit_eV": 0.0, "states_at_fermi_level_with_spin_orbit_per_eV_per_atom": 0.21, "dimensions_of_bonding": 3, "is_polar": false, "nearest_neighbours_Å": {"Pt–Ga": 2.69, "Pt–Zn": 2.69}, "neighbours": {"Pt": "4 Zn at 2.69 Å, 4 Ga at 2.69 Å and 4 Pt at 2.83 Å [cuboctahedron]", "Zn": "8 Pt at 2.69 Å and 4 Ga at 2.83 Å [cuboctahedron]", "Ga": "8 Pt at 2.69 Å and 4 Zn at 2.83 Å [cuboctahedron]"}, "shortest_distances_of_other_pairs_Å": {"Zn–Zn": 3.6, "Ga–Ga": 3.6}, "lowest_mixture_of_other_formulas": [{"formula": "PtGa", "space_group": "P6_3/mmc", "share_of_atoms": 0.5, "formation_energy_eV_per_atom": -0.708, "structure_is_from": "Alexandria"}, {"formula": "PtZn", "space_group": "P4/mmm", "share_of_atoms": 0.5, "formation_energy_eV_per_atom": -0.632, "structure_is_from": "the Materials Project"}], "energy_above_that_mixture_meV_per_atom": 58}, "structure": {"cell": {"a": 4, "c": 3.604}, "sites": [["Pt", "2e", 0, 0.5, 0.5], ["Zn", "1a", 0, 0, 0], ["Ga", "1c", 0.5, 0.5, 0]], "relaxed_in": "r²SCAN", "before_relaxation": {"source": "a calculated one, made by putting other elements into a structure from the Materials Project or the Crystallography Open Database and relaxing it with the learned potential PET-OMat", "space_group": "P4/mmm", "cell": {"a": 4.044, "c": 3.636}, "sites": [["Pt", "2e", 0, 0.5, 0.5], ["Zn", "1a", 0, 0, 0], ["Ga", "1c", 0.5, 0.5, 0]]}}, "notes_on_the_results": {"notes": ["Another structure of this formula, one built by analogy with a form of MgPt₂Ga, in space group Fm-3m, lies 53 meV per atom above the crystal.", "No lower state came from starting with parallel spins."]}, "run_times": {"relaxation_and_ground_state": ["The learned potential PET-MAD, first guess at the structure, which DFT may not use (4 atoms): 10 s on 4 vCPUs (AMD EPYC).", "Our DFT code, r²SCAN single point, 4 runs (4 atoms): from 6 s (588 k-points, light settings) to 7 s (588 k-points, spin-polarised, light settings) on 4 vCPUs (AMD EPYC), summing to 27 s.", "Our DFT code, r²SCAN relaxation (4 atoms, 686 k-points, 5 steps): 11 s on 4 vCPUs (AMD EPYC).", "Our DFT code, r²SCAN relaxation (4 atoms, 3,600 k-points, 4 steps): 10 s on 16 vCPUs (AMD EPYC).", "Our DFT code, r²SCAN single point with band energies (4 atoms, 768 k-points, bands at 333 k-points): 10 s on 4 vCPUs (AMD EPYC).", "Our DFT code, r²SCAN single point with density of states (4 atoms, 2,662 k-points): 15 s on 4 vCPUs (AMD EPYC).", "Our DFT code, r²SCAN+SOC single point with density of states (4 atoms, 2,662 k-points): 15 s on 16 vCPUs (AMD EPYC).", "Together these used 12 vCPU-minutes."]}}